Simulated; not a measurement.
{"formula": "RuZnSi4", "space_group": "I4/mcm", "property": "relaxed structure and formation energy", "method": {"name": "r²SCAN", "program": "dft", "known_error": "On alloys and other crystals with few anions or none in our tests, it missed measured formation enthalpies by 0.05 eV per atom and volumes by 1.5% on average. Its competing phases and elements may have used any of our builds. Put on one zero, their energies agreed within 0.13 meV per atom in nine of ten, but about one magnetic run in fifty ended in another state."}, "notes": ["A learned potential took the relaxation's first steps, and DFT finished it. No distortion of lower symmetry was looked for, except any that an order of spins or orbitals brings, so the crystal may be unstable against one.", "The hull is built from a list of measured and predicted phases of these elements, in the same method. Most of those were relaxed by a learned potential and then loosely by DFT, which in a few left the potential's cell as it was.", "In our tests the cohesive energies of 22 transition metals missed by 0.4 eV per atom on average, and a compound carries its elements' errors in proportion.", "The states at the Fermi level are averaged over about 0.1 eV.", "The formation energy is relative to hcp Ru, hcp Zn and diamond Si.", "Our list of phases has no other structure of this formula, so none was compared."], "values": {"formation_energy_eV_per_atom": -0.148, "energy_above_hull_meV_per_atom": 135, "cohesive_energy_eV_per_atom": 4.55, "band_gap_eV": 0.0, "states_at_fermi_level_per_eV_per_atom": 0.07, "unenhanced_sommerfeld_coefficient_mJ_per_K2_per_mol_of_atoms": 0.16, "density_g_per_cm3": 5.34, "volume_Å3_per_atom": 14.45, "magnetic_order": "none", "dimensions_of_bonding": 3, "is_polar": false, "nearest_neighbours_Å": {"Si–Si": 2.41, "Ru–Zn": 2.44}, "neighbours": {"Ru": "2 Zn at 2.44 Å and 8 Si at 2.54 Å", "Zn": "2 Ru at 2.44 Å and 8 Si at 2.66 Å", "Si": "5 Si (1 at 2.41 and 4 at 2.71 to 2.82 Å), 2 Ru at 2.54 Å and 2 Zn at 2.66 Å"}, "lowest_mixture_of_other_formulas": [{"formula": "RuSi2", "space_group": "Cmce", "share_of_atoms": 0.5, "formation_energy_eV_per_atom": -0.566, "structure_is_from": "the Materials Project"}, {"formula": "Si", "share_of_atoms": 0.333}, {"formula": "Zn", "share_of_atoms": 0.167}], "energy_above_that_mixture_meV_per_atom": 135}, "structure": {"cell": {"a": 5.959, "c": 9.765}, "sites": [["Ru", "4a", 0, 0, 0.25], ["Zn", "4c", 0, 0, 0], ["Si", "16l", 0.1429, 0.6429, 0.139]], "relaxed_in": "r²SCAN", "before_relaxation": {"source": "a calculated one from the Alexandria database", "space_group": "I4/mcm", "cell": {"a": 5.989, "c": 9.867}, "sites": [["Ru", "4a", 0, 0, 0.25], ["Zn", "4c", 0, 0, 0], ["Si", "16l", 0.1432, 0.6432, 0.1386]]}}, "notes_on_the_results": {"notes": ["No lower state came from starting with parallel spins.", "It has no gap, as the valence and conduction bands overlap, by at least 0.62 eV."]}, "run_times": {"relaxation_and_ground_state": ["The learned potential PET-MAD, first guess at the structure, which DFT may not use (12 atoms): 8 s on 4 vCPUs (AMD EPYC).", "r²SCAN single point, 5 runs (12 atoms): from 7 s (200 k-points, light settings) to 14 s (600 k-points) on 4 vCPUs (Intel Xeon), summing to 52 s.", "r²SCAN relaxation (12 atoms, 245 k-points, 6 steps): 8 s on 16 vCPUs (Intel Xeon).", "r²SCAN single point with band energies, 2 runs (12 atoms, 245 k-points): 12 s (bands at 426 k-points) and 16 s (bands at 145 k-points) on 16 vCPUs (Intel Xeon).", "r²SCAN single point with band energies, 2 runs (12 atoms, 245 k-points): 13 s (bands at 18 k-points) and 14 s (bands at 26 k-points) on 4 vCPUs (Intel Xeon).", "Together these used 15 vCPU-minutes."]}}